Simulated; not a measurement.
{"formula": "Er2Zn(SO4)2(TeO3)2", "space_group": "P-1", "property": "orbital make-up of the electronic states", "method": {"name": "r²SCAN, with Löwdin's projections of the states", "program": "our DFT code", "known_error": "In our tests on 61 crystals, our DFT code and VASP agreed within 0.05 eV on a centre and 1 point on a share nine times in ten, but another choice of orbitals often changes a share by 10 to 60% of itself, and typically moves a centre by 0.1 eV, or by 0.3 for an early metal's d and 0.7 for a metal's p."}, "notes": ["Our DFT code projects the states on free atoms' orbitals, made orthogonal by Löwdin's method, and our own script averages over energy, so counts and shares are approximate.", "A shell's centre is the mean energy of the middle 80% of its filled states, over all its element's atoms, and its marks are the means around their 10% and 90% points. Its count includes its share of the bonds, so a formally empty shell has one too.", "What a shell has below the lowest energy that is counted, as in the 2s bands of N, O and F, is left out, so its count can be short.", "In our tests against measurement (in arXiv:1505.05245 and arXiv:2007.11150), r²SCAN put the d states of Zn and Cd 1.6 to 3.2 eV too high.", "Energies are from the valence-band top, and states are counted down to −12 eV, or −17 for Zn 3d and Te 5s. A shell may have gaps between its marks, so its centre is a mean and needn't be a level. Weight in a distant band can pull a mark far out, and the centre too.", "The shares of the highest filled and the lowest empty state are means over any states that are degenerate with them. Those within 0.3 eV can differ, since a flatter band nearby can outweigh that state.", "The rest of the states lies in shells that aren't named, such as most elements' outer s, or in no orbital, as between the atoms. Most metals' empty p shells aren't projected on, so their neighbours' counts and shares take in part of that weight.", "The d shell of Er is wide enough to take in part of the neighbours' states, so its weight in the filled states can be too high.", "These states are calculated without spin–orbit coupling, which would split Te 5p.", "The remaining notes are on the crystal's structure and ground state.", "Er is calculated as trivalent, with its 4f electrons held in the core, so their moment and levels are left out. Its PAW file is pslibrary's, regenerated with an added f projector that was set by agreement with VASP.", "The gap in r²SCAN is usually too narrow, but the 4f levels that are left out, above all Pr's and Tb's, can really lie inside a wide gap, and make the real one narrower still.", "The ground state's values with spin–orbit coupling are our DFT code's without it, plus the changes that VASP finds in r²SCAN, since our DFT code can't add it with our PAW files that hold 4f electrons in the core."], "values": {"filled_shells": {"Er 5d": {"electrons_per_atom": 1.1, "centre_eV": -3.64, "lower_mark_eV": -7.5, "upper_mark_eV": -1.1}, "Zn 3d": {"electrons_per_atom": 9.9, "centre_eV": -3.97, "lower_mark_eV": -5.1, "upper_mark_eV": -1.8}, "Te 5s": {"electrons_per_atom": 1.3, "centre_eV": -7.78, "lower_mark_eV": -9.6, "upper_mark_eV": -0.9}, "Te 5p": {"electrons_per_atom": 1.9, "centre_eV": -3.89, "lower_mark_eV": -5.6, "upper_mark_eV": -0.9}, "S 3p": {"electrons_per_atom": 1.2, "centre_eV": -6.64, "lower_mark_eV": -7.3, "upper_mark_eV": -4.3}, "O 2p": {"electrons_per_atom": 4.9, "centre_eV": -2.9, "lower_mark_eV": -6.8, "upper_mark_eV": -0.7}}, "shares_within_0.3_eV_of_the_valence_band_top_percent": {"O 2p": 79, "Zn 3d": 16, "Er 5d": 1, "Te 5s": 1, "Te 5p": 1, "the rest": 2}, "shares_within_0.3_eV_of_the_conduction_band_bottom_percent": {"Te 5p": 57, "O 2p": 19, "Er 5d": 9, "the rest": 14}, "shares_of_the_highest_filled_state_percent": {"O 2p": 81, "Zn 3d": 16, "the rest": 2}, "shares_of_the_lowest_empty_state_percent": {"Te 5p": 58, "O 2p": 16, "Er 5d": 12, "the rest": 13}}, "structure": {"cell": {"a": 5.221, "b": 7.757, "c": 8.036, "alpha": 64.29, "beta": 73.23, "gamma": 85.42}, "sites": [["Er", "2i", 0.0774, 0.2521, 0.5178], ["Zn", "1a", 0, 0, 0], ["Te", "2i", 0.4848, 0.7249, 0.1632], ["S", "2i", 0.2411, 0.7542, 0.7475], ["O", "2i", 0.1079, 0.5919, 0.7502], ["O", "2i", 0.1349, 0.7699, 0.9304], ["O", "2i", 0.1788, 0.926, 0.5857], ["O", "2i", 0.2466, 0.559, 0.3967], ["O", "2i", 0.2486, 0.923, 0.1696], ["O", "2i", 0.2778, 0.1949, 0.7448], ["O", "2i", 0.4678, 0.2677, 0.2882]], "relaxed_in": "r²SCAN", "starting_structure": "a calculated one from the Materials Project"}, "ground_state": {"method": "r²SCAN", "program": "our DFT code", "energy_above_hull_meV_per_atom": 0, "magnetic_order_without_4f_moments": "none"}, "run_times": {"this_property": ["Our DFT code, r²SCAN single point with density of states (21 atoms, 80 k-points, 704-point k-mesh for the density of states): 81 s on 16 vCPUs (AMD EPYC)."]}}